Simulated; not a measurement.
{"formula": "Sr2Ca7Mg2", "space_group": "C2/m", "property": "electric field gradients and quadrupole couplings", "method": {"name": "r²SCAN", "program": "dft", "known_error": "In our tests on 74 crystals, 83 quadrupole couplings of various elements lay typically 10% from the measured ones, and within 25% four times in five, though small ones can be far off."}, "notes": ["The gradients are for atoms at rest. Vzz is the tensor's principal value of largest size. A coupling is the size of eQVzz/h, for the isotope's tabulated quadrupole moment Q (Stone, IAEA, INDC(NDS)-0833, 2021). A site's number counts its element's sites in the structure's order."], "caution": "Some of these results are doubtful; see the notes after them.", "values": {"sites": {"Sr": {"Vzz_1e21_V_per_m2": -1.83, "asymmetry": 0.88, "isotope": "87Sr", "quadrupole_coupling_size_MHz": 13.5, "highest_NQR_line_MHz": 2.1}, "Ca1": {"Vzz_1e21_V_per_m2": -0.53, "asymmetry": 0.53, "isotope": "43Ca", "quadrupole_coupling_size_MHz": 0.523, "highest_NQR_line_MHz": 0.109}, "Ca2": {"Vzz_1e21_V_per_m2": 0.87, "asymmetry": 0.64, "isotope": "43Ca", "quadrupole_coupling_size_MHz": 0.862, "highest_NQR_line_MHz": 0.177}, "Ca3": {"Vzz_1e21_V_per_m2": 0.79, "asymmetry": 0.59, "isotope": "43Ca", "quadrupole_coupling_size_MHz": 0.777, "highest_NQR_line_MHz": 0.161}, "Mg": {"Vzz_1e21_V_per_m2": -0.25, "asymmetry": 0.5, "Vzz_axis": "at 43° to its shortest bond (to Ca)", "isotope": "25Mg", "quadrupole_coupling_size_MHz": 1.19, "highest_NQR_line_MHz": 0.341}}}, "structure": {"cell": {"a": 8.092, "b": 10.522, "c": 10.78, "beta": 95.93}, "sites": [["Sr", "4g", 0, 0.2823, 0], ["Ca", "2c", 0, 0, 0.5], ["Ca", "4i", 0.2398, 0, 0.2073], ["Ca", "8j", 0.1162, 0.3153, 0.3556], ["Mg", "4i", 0.18, 0, 0.8462]], "relaxed_in": "r²SCAN", "starting_structure": "a calculated one from the Alexandria database"}, "ground_state": {"method": "r²SCAN", "program": "dft", "energy_above_hull_meV_per_atom": 91, "magnetic_order": "none"}, "notes_on_the_results": {"notes": ["At Sr, Ca1, Ca2 and Ca3, a coarser mesh of k-points may change the gradient by up to a quarter, or by 0.04 × 10²¹ V/m² where it is small.", "Where the asymmetry is near 1, Vzz's sign and axis say little."]}, "run_times": {"this_property": ["r²SCAN single point with electric field gradients, 2 runs (11 atoms): 15 s (216 k-points) and 31 s (420 k-points) on 16 vCPUs (AMD EPYC)."]}}